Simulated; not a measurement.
{"formula": "Ba2Ag3AuBi4", "space_group": "P-4m2", "property": "Bader charges", "method": {"name": "r²SCAN+rVV10, with Bader's analysis of the density", "program": "our DFT code", "known_error": "In our tests on over 100 crystals, our DFT code's and VASP's mean charges of an element differed by 0.01 e in the median, and by about 0.3 e at most, in perchlorates, where our DFT code's match a calculation with all the electrons."}, "notes": ["Sites are numbered by element in the order of the structure's list, and are given only where an element's atoms differ by 0.05 e or more.", "A Bader charge is not an oxidation state: in a salt it's usually smaller, and in an alloy it also counts how the atoms share the space.", "Our own script averages the atoms' charges, and gives any maximum of the density on a bond between two like atoms of a non-metal or metalloid to those atoms.", "Electrons between the atoms, as in an electride, count as an atom's unless the density has a maximum there.", "The values leave out spin–orbit coupling."], "structure": {"cell": {"a": 4.95, "c": 11.722}, "sites": [["Ba", "2g", 0, 0.5, 0.2345], ["Ag", "1a", 0, 0, 0], ["Ag", "2g", 0, 0.5, 0.6342], ["Au", "1b", 0.5, 0.5, 0], ["Bi", "1c", 0.5, 0.5, 0.5], ["Bi", "1d", 0, 0, 0.5], ["Bi", "2g", 0, 0.5, 0.8717]], "relaxed_in": "r²SCAN+rVV10", "starting_structure": "a calculated one from the Alexandria database"}, "values": {"mean_charges_e": {"Ba": 1.32, "Ag": -0.29, "Au": -0.68, "Bi": -0.27}, "charges_of_unlike_sites_e": {"Ag1": -0.16, "Ag2": -0.36, "Bi1": -0.22, "Bi2": -0.22, "Bi3": -0.32}, "mean_basin_volumes_Å3": {"Ba": 29.0, "Ag": 24.0, "Au": 27.3, "Bi": 32.5}}, "ground_state": {"method": "r²SCAN+rVV10", "program": "our DFT code", "energy_above_hull_meV_per_atom": 40, "magnetic_order": "none"}, "run_times": {"this_property": ["Our DFT code, r²SCAN+rVV10 single point with Bader charges (10 atoms, 294 k-points): 50 s on 4 vCPUs (AMD EPYC)."]}}